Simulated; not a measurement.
{"formula": "CoNiP", "space_group": "F-43m", "property": "magnetic ground state among collinear orders", "method": {"name": "r²SCAN", "program": "dft", "known_error": "On metals of V to Ni other than oxides and halides in our tests, it told rightly whether a magnet has a net moment or is an antiferromagnet in 82 of 96, made strong magnets' net moments 14% too large on average, and gave moments to 13 of 22 that have no magnetic order. Its competing phases and elements may have used one too. Put on one zero, their energies agreed within 0.13 meV per atom in nine of ten, but about one magnetic run in fifty ended in another state."}, "notes": ["The moments are spins alone, and a site's is that within a sphere whose radius is about 0.4 of its atom's shortest bond.", "Plain r²SCAN's moments in the antiferromagnetic metals that we tested were about right where the measured ones are large, but 1 to 2 μB too high where those are about 2 μB or less. Plain r²SCAN also gives moments, small or large, to many metals that have no magnetic order."], "caution": "Some of these results are doubtful; see the notes after them.", "values": {"magnetic_order": "antiferromagnetic", "kind_of_order_is_decided_in_this_method": true, "net_moment_μB_per_formula_unit": 0.0, "site_moments_μB": {"Co": [0.75, -0.75], "Ni": [0.07, -0.07]}, "list_of_orders": [{"order": "the ground state's order (spins opposed in 2/3 of the Co–Co pairs at 3.64 Å)", "energy_meV_per_magnetic_atom": -17.7}, {"order": "no moments", "energy_meV_per_magnetic_atom": 0}, {"order": "parallel spins (0.1 μB on Co)", "energy_meV_per_magnetic_atom": 0.7}]}, "structure": {"cell": {"a": 5.162}, "sites": [["Co", "4a", 0, 0, 0], ["Ni", "4b", 0.5, 0.5, 0.5], ["P", "4c", 0.25, 0.25, 0.25]], "relaxed_in": "r²SCAN", "starting_structure": "a calculated one from the Alexandria database"}, "ground_state": {"method": "r²SCAN", "program": "dft", "energy_above_hull_meV_per_atom": 0}, "notes_on_the_results": {"notes": ["By their coarse meshes of k-points, the list's energies can be several meV off.", "Spins are opposed in 2/3 of the Co–Co pairs at 3.65 Å and in none at 5.16 Å. The spins form alternating (100) layers, 2.6 Å apart.", "This is the lowest state found from five collinear starts. The list's distances and energies, per Co, are from rougher runs with fewer k-points, on the structure relaxed from parallel spins. With the two compared states relaxed and with the full k-points, this state lies 19.5 meV per Co below the state without moments."]}}